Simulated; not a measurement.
{"formula": "Ca3Sn", "space_group": "P6_3/mmc", "property": "plasma frequency and Fermi velocity", "method": {"name": "r²SCAN", "program": "The DFT code and BoltzTraP2 26.3.1", "known_error": "In our tests on 28 metals, its plasma frequencies missed the measured ones by 13% in the median and were mostly too high, most of all in the magnets Fe and FeSn, at 1.7 and 2.6 times the measured."}, "notes": ["BoltzTraP2 interpolated the bands from 84 irreducible k-points. The sums over the Fermi surface are at 300 K, without spin–orbit coupling. The plasma frequency is Drude's, unscreened. All electrons are taken to have one mean free path λ, which isn't calculated. Correlations that make electrons heavier are left out."], "structure": {"cell": {"a": 7.169, "c": 5.601}, "sites": [["Ca", "6h", 0.8275, 0.655, 0.25], ["Sn", "2c", "1/3", "2/3", 0.25]], "relaxed_in": "r²SCAN", "starting_structure": "a calculated one from the Alexandria database"}, "values": {"plasma_frequency_eV": 2.13, "rms_fermi_velocity_1e5_m_per_s": 4.43, "resistivity_times_mean_free_path_1e-16_ohm_m2": 48.6, "lowest_plasma_frequency_eV": 1.98, "highest_plasma_frequency_eV": 2.4, "resistivity_times_mean_free_path_along_best_axis_1e-16_ohm_m2": 36.8, "resistivity_times_mean_free_path_along_worst_axis_1e-16_ohm_m2": 57.9}, "ground_state": {"method": "r²SCAN", "program": "dft", "energy_above_hull_meV_per_atom": 50, "magnetic_order": "none"}, "notes_on_the_results": {"notes": ["The plasma frequency is 1.98 eV in the ab plane and 2.40 along c, with a root mean square of 2.13. On their own k-mesh, these sums have 0.28 states per eV and atom at the Fermi level.", "The resistivity times λ is 57.9 × 10⁻¹⁶ Ω m² in the ab plane and 36.8 along c, with a harmonic mean of 48.6."]}, "run_times": {"this_property": ["r²SCAN single point with band energies, 2 runs (8 atoms, 252 k-points): 16 s (bands at 40 k-points) and 38 s (bands at 84 k-points) on 4 vCPUs (Intel Xeon).", "r²SCAN single point with band energies (8 atoms, 252 k-points, bands at 320 k-points): 12 s on 16 vCPUs (AMD EPYC).", "BoltzTraP2, band interpolation and Boltzmann transport, 2 runs (8 atoms, 5 bands): 2 s (40 irreducible k-points) and 3 s (84 irreducible k-points) on 4 vCPUs (AMD EPYC).", "Together these used 7.1 vCPU-minutes."]}}